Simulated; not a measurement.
{"material": "amorphous SiO₂/largely crystalline HfO₂ with an oxide layer of 75% Pm and 25% Mg", "family": "dipole layers between amorphous silica and largely crystalline hafnia", "design": {"dopant": "Pm", "codopant": "Mg", "share": 25}, "added_cations_1e14_per_cm2": {"Mg": 1.81, "Pm": 5.44}, "method": "Learned potentials made this structure. NEP89 quenched the two films, and PET-MAD relaxed them, and then, with every mass set to 25 u, melted the middle of the stack at 5000 K, held it at 3200 K for 4.5 ps, cooled it to 1400 K in 9 ps and then to 100 K, and relaxed it. r²SCAN in our DFT code at 500 eV (PAW, Γ point, dipole correction) then relaxed it for up to 12 steps, towards 0.12 eV/Å. Atoms tagged 0 stayed where the potentials put them, and those tagged 2 moved as one body. The undoped stacks' and crystalline oxides' values were calculated beforehand in our DFT code, with the same PAW files. A threshold shift is the vacuum step of a blank, which is the same stack with a layer of HfO₂, less this stack's. The learned potential is poor for open 4f shells, so it melted La in place of Pm, and only the DFT relaxation tells the two apart. There Pm is trivalent, with its 4f electrons held in the core, so their levels are left out of the gap.", "check_against_measurements": "This method missed its check: for six elements, differences between mean shifts were 0.32 V off, where 0.25 was allowed and predicting no change gives 0.44. That supports a large change's direction, and not its size. The other quantities are unchecked. No measured shift was compared for Pm.", "limits": "There is no silicon channel, gate metal or fixed charge, and the layer was put at the interface by hand. The potentials have no explicit long-range electrostatics. PET-MAD's energies favour large dipoles more than r²SCAN's do, so it probably exaggerates differences between layers. The slab's free faces can set its gap. The melt's height is fixed by an assumed volume for each oxide, which the added thickness mostly repeats.", "note": "This is one small glass. Its step scatters from glass to glass by 0.6 to 1.2 V, depending on the layer, so only the mean of many is a prediction. A state's shares are as our DFT code divides it among the atoms, and another division would give other shares.", "caution": "Some of these results are doubtful; see the notes after them.", "zero_of_the_shifts": "The blank only adds HfO₂ to HfO₂, which should shift nothing, yet its vacuum step lies 0.26 ± 0.05 V from that of the stack with no layer, for an unknown cause. So the zero of these shifts is unsure by about that much, and those from the blank were mostly more negative than the measured ones.", "threshold_shift_of_all_cells_V": {"mean": -0.619, "standard_error": 0.078, "cells": 128, "mean_from_the_stack_with_no_layer": -0.355}, "r2SCAN": {"vacuum_step_hafnia_less_silica_eV": -0.17, "slab_gap_eV": 3.909, "highest_filled_state_shares": {"O": 0.94, "Si": 0.0, "Hf": 0.02, "Pm": 0.03, "Mg": 0.01}, "lowest_empty_state_shares": {"O": 0.68, "Si": 0.2, "Hf": 0.01, "Pm": 0.08, "Mg": 0.02}, "threshold_shift_V": -1.758, "largest_force_left_eV_per_angstrom": 0.15, "dopants": {"Mg": {"effective_coordination_number": 4.63, "oxygen_bond_angstrom": 2.059, "share_of_its_oxygens_on_Si": 0.67, "share_of_its_oxygens_on_Hf": 0.22}, "Pm": {"effective_coordination_number": 5.28, "oxygen_bond_angstrom": 2.355, "share_of_its_oxygens_on_Si": 0.29, "share_of_its_oxygens_on_Hf": 0.62}}, "Si_O_Si_bridges": 44, "oxygens_on_one_Si": 8, "O_O_bonds": 0}, "structure_from_the_learned_potentials": {"cell_angstrom": [10.5, 10.5, 29.0], "elements": "O O O O Si O O Si Si Si O O Si O O O O Si Si O O O O O Si Si O Si O O O O O Si Si Si O Si Si Si Si O O O O O O Si O O O O O O O O O O Si Si Si O O Si O O Si O O O Si O O O O O Hf O O Hf O O O O Hf O O O O O O O Hf O Hf O Hf O O Hf O O Hf Hf Hf Hf O Hf Hf O O Hf O O Hf O O O O O O Hf Hf O Hf O O O O O Hf Hf Hf O O Hf O Hf O O Hf O O O O Pm O Pm Mg Pm Pm Pm O Pm O O O O O O Mg O O", "tags": "1011010000011000100100010110010101111111100011011001010111101110100100012111122221221221111122111222111211122112121221212111211212122222122112221111111111111111111", "positions_angstrom": [[2.46, 4.261, 11.517], [8.428, 9.501, 7.435], [1.089, 2.811, 9.711], [2.828, 3.87, 14.141], [6.46, 1.243, 5.959], [6.694, 6.507, 11.648], [7.334, 5.438, 5.676], [0.918, 10.482, 6.473], [5.293, 10.36, 8.204], [8.407, 6.592, 6.134], [3.147, 2.494, 6.042], [7.297, 1.58, 10.269], [7.286, 8.053, 11.352], [2.041, 4.934, 6.012], [6.105, 4.55, 7.926], [6.341, 0.931, 7.551], [5.117, 10.316, 9.777], [0.314, 2.493, 8.286], [7.405, 8.448, 8.131], [1.452, 9.896, 10.208], [0.814, 1.424, 7.196], [8.409, 8.034, 5.304], [5.873, 8.886, 7.742], [4.915, 5.274, 10.107], [0.693, 5.272, 6.88], [4.999, 10.104, 11.362], [5.27, 1.167, 11.915], [3.574, 0.929, 6.087], [9.287, 2.164, 8.679], [5.045, 2.691, 9.688], [3.861, 0.274, 7.563], [3.563, 9.471, 11.734], [2.281, 0.068, 5.575], [0.284, 9.416, 9.183], [2.871, 4.966, 12.952], [1.009, 3.986, 10.868], [1.976, 6.176, 13.526], [0.951, 6.716, 9.62], [8.848, 1.255, 9.98], [8.886, 3.97, 15.003], [2.1, 8.857, 11.32], [7.872, 6.982, 7.626], [10.147, 10.115, 5.525], [5.003, 0.852, 5.289], [8.658, 8.36, 12.119], [10.338, 7.897, 9.521], [0.218, 3.897, 7.545], [5.996, 2.297, 10.94], [1.126, 8.835, 12.585], [9.927, 5.966, 6.109], [1.153, 6.205, 8.108], [6.146, 9.117, 11.913], [7.592, 0.254, 5.299], [2.181, 7.414, 10.473], [3.555, 4.084, 8.053], [9.726, 9.422, 14.505], [4.49, 5.415, 12.731], [6.277, 3.72, 11.727], [9.906, 2.28, 12.795], [6.264, 4.364, 6.294], [5.625, 5.272, 11.568], [9.488, 10.324, 9.581], [0.4, 5.407, 10.386], [4.898, 4.13, 8.966], [9.381, 1.298, 11.563], [6.743, 2.852, 5.844], [3.355, 4.049, 6.427], [10.476, 3.588, 12.051], [0.94, 9.397, 7.677], [4.732, 4.597, 5.739], [8.635, 9.6, 5.826], [7.41, 8.35, 9.751], [4.752, 9.345, 21.896], [8.508, 5.315, 14.213], [0.934, 0.574, 19.844], [6.086, 4.151, 19.87], [9.498, 4.047, 17.915], [7.52, 0.599, 23.655], [2.222, 9.343, 21.689], [0.98, 2.345, 23.278], [7.52, 7.601, 23.667], [8.557, 6.017, 17.9], [7.52, 4.094, 23.662], [5.077, 4.099, 23.704], [4.851, 0.537, 18.076], [5.077, 7.593, 23.706], [4.756, 2.347, 21.89], [0.87, 7.644, 19.676], [8.652, 0.54, 20.07], [8.664, 4.14, 19.874], [3.12, 4.069, 19.977], [0.446, 7.315, 16.273], [6.225, 2.346, 23.284], [9.999, 9.345, 21.898], [4.658, 4.06, 18.333], [5.877, 5.845, 18.01], [7.202, 2.336, 19.586], [5.078, 0.598, 23.706], [7.471, 5.854, 21.706], [6.224, 9.345, 23.287], [4.37, 7.216, 16.192], [3.379, 7.63, 19.995], [9.981, 0.692, 18.412], [0.975, 5.846, 23.28], [2.167, 2.2, 19.555], [2.082, 9.38, 19.537], [10.219, 0.813, 16.408], [3.637, 7.595, 22.175], [6.22, 5.846, 23.287], [3.298, 5.869, 18.15], [0.527, 5.444, 18.392], [8.884, 7.597, 22.189], [3.405, 2.257, 17.986], [7.47, 9.347, 21.702], [7.266, 5.901, 19.568], [4.754, 5.848, 21.887], [10.332, 4.099, 23.709], [0.523, 2.689, 18.469], [2.274, 7.599, 23.653], [6.168, 0.512, 19.652], [10.0, 5.849, 21.894], [2.019, 5.965, 19.638], [7.322, 9.265, 19.549], [3.445, 0.567, 20.013], [3.64, 4.097, 22.172], [3.429, 9.388, 17.986], [8.543, 2.184, 18.101], [2.227, 2.348, 21.689], [8.667, 7.582, 20.008], [2.274, 4.093, 23.646], [4.66, 7.646, 18.196], [3.642, 0.596, 22.173], [8.888, 4.098, 22.187], [10.333, 0.597, 23.707], [10.003, 2.349, 21.895], [0.979, 9.343, 23.279], [0.72, 9.429, 17.97], [8.89, 0.597, 22.184], [2.273, 0.594, 23.643], [6.044, 9.183, 17.865], [10.041, 7.533, 18.132], [2.224, 5.852, 21.694], [10.331, 7.594, 23.711], [7.476, 2.351, 21.7], [5.847, 2.434, 18.077], [6.492, 5.978, 15.737], [2.445, 1.207, 15.526], [9.825, 7.196, 13.978], [10.05, 9.997, 12.656], [1.311, 9.72, 15.688], [2.532, 5.745, 15.902], [7.754, 9.898, 15.848], [10.369, 3.894, 15.757], [4.304, 2.251, 15.096], [7.711, 7.797, 15.34], [5.458, 0.586, 16.166], [8.712, 9.333, 17.984], [7.915, 3.949, 16.291], [0.43, 1.325, 13.536], [4.506, 4.267, 16.296], [0.761, 2.151, 15.371], [8.781, 2.729, 13.896], [6.104, 7.596, 19.8]]}, "structure_after_r2SCAN": {"cell_angstrom": [10.5, 10.5, 29.0], "elements": "O O O O Si O O Si Si Si O O Si O O O O Si Si O O O O O Si Si O Si O O O O O Si Si Si O Si Si Si Si O O O O O O Si O O O O O O O O O O Si Si Si O O Si O O Si O O O Si O O O O O Hf O O Hf O O O O Hf O O O O O O O Hf O Hf O Hf O O Hf O O Hf Hf Hf Hf O Hf Hf O O Hf O O Hf O O O O O O Hf Hf O Hf O O O O O Hf Hf Hf O O Hf O Hf O O Hf O O O O Pm O Pm Mg Pm Pm Pm O Pm O O O O O O Mg O O", "tags": "1011010000011000100100010110010101111111100011011001010111101110100100012111122221221221111122111222111211122112121221212111211212122222122112221111111111111111111", "positions_angstrom": [[2.679, 4.003, 11.451], [8.428, 9.501, 7.435], [1.188, 2.758, 9.635], [3.054, 3.58, 14.095], [6.46, 1.243, 5.959], [6.784, 6.482, 11.64], [7.334, 5.438, 5.676], [0.918, 10.482, 6.473], [5.293, 10.36, 8.204], [8.407, 6.592, 6.134], [3.147, 2.494, 6.042], [7.314, 1.469, 10.176], [7.414, 8.022, 11.346], [2.041, 4.934, 6.012], [6.105, 4.55, 7.926], [6.341, 0.931, 7.551], [5.166, 10.326, 9.778], [0.314, 2.493, 8.286], [7.405, 8.448, 8.131], [1.483, 9.851, 10.265], [0.814, 1.424, 7.196], [8.409, 8.034, 5.304], [5.873, 8.886, 7.742], [4.969, 5.272, 10.105], [0.693, 5.272, 6.88], [5.127, 10.092, 11.368], [5.387, 1.166, 11.916], [3.574, 0.929, 6.087], [9.287, 2.164, 8.679], [5.073, 2.681, 9.667], [3.861, 0.274, 7.563], [3.701, 9.421, 11.696], [2.281, 0.068, 5.575], [0.345, 9.367, 9.2], [3.084, 4.676, 12.897], [1.193, 3.882, 10.833], [2.204, 5.906, 13.408], [1.079, 6.684, 9.629], [8.872, 1.18, 9.921], [9.342, 3.787, 14.748], [2.268, 8.78, 11.265], [7.872, 6.982, 7.626], [10.147, 10.115, 5.525], [5.003, 0.852, 5.289], [8.822, 8.28, 12.05], [10.439, 7.846, 9.586], [0.218, 3.897, 7.545], [6.082, 2.263, 10.868], [1.341, 8.602, 12.55], [9.927, 5.966, 6.109], [1.153, 6.205, 8.108], [6.298, 9.123, 11.903], [7.592, 0.254, 5.299], [2.375, 7.409, 10.327], [3.555, 4.084, 8.053], [10.065, 9.324, 14.344], [4.694, 5.175, 12.734], [6.486, 3.686, 11.587], [10.126, 2.084, 12.643], [6.264, 4.364, 6.294], [5.77, 5.21, 11.516], [9.542, 10.272, 9.496], [0.656, 5.359, 10.437], [4.898, 4.13, 8.966], [9.414, 1.191, 11.468], [6.743, 2.852, 5.844], [3.355, 4.049, 6.427], [10.637, 3.45, 11.962], [0.94, 9.397, 7.677], [4.732, 4.597, 5.739], [8.635, 9.6, 5.826], [7.455, 8.337, 9.741], [5.603, 9.123, 21.414], [8.986, 5.074, 13.846], [1.782, 0.369, 19.367], [6.933, 3.978, 19.358], [10.332, 3.87, 17.497], [8.372, 0.376, 23.174], [3.074, 9.121, 21.208], [1.832, 2.123, 22.797], [8.371, 7.379, 23.186], [9.486, 5.814, 17.552], [8.371, 3.872, 23.18], [5.928, 3.877, 23.223], [5.612, 0.308, 17.693], [5.928, 7.371, 23.225], [5.607, 2.125, 21.409], [1.693, 7.404, 19.185], [9.478, 0.331, 19.598], [9.503, 3.931, 19.449], [3.994, 3.824, 19.473], [1.087, 7.19, 15.788], [7.076, 2.124, 22.803], [10.85, 9.122, 21.417], [5.496, 3.89, 17.836], [6.705, 5.663, 17.478], [8.017, 2.132, 19.119], [5.93, 0.376, 23.225], [8.323, 5.632, 21.225], [7.075, 9.123, 22.806], [4.985, 6.995, 15.754], [4.195, 7.398, 19.527], [10.811, 0.541, 17.949], [1.826, 5.624, 22.799], [3.007, 1.988, 19.06], [2.878, 9.158, 19.06], [11.199, 0.837, 16.038], [4.488, 7.373, 21.694], [7.071, 5.624, 22.806], [4.156, 5.659, 17.733], [1.521, 5.216, 17.725], [9.736, 7.375, 21.708], [4.125, 1.955, 17.374], [8.321, 9.125, 21.221], [8.095, 5.699, 19.086], [5.605, 5.625, 21.406], [11.184, 3.877, 23.228], [1.31, 2.554, 18.159], [3.125, 7.376, 23.172], [6.989, 0.301, 19.224], [10.852, 5.627, 21.413], [2.848, 5.735, 19.171], [8.132, 9.074, 19.111], [4.294, 0.363, 19.521], [4.491, 3.874, 21.691], [4.226, 9.156, 17.555], [9.338, 2.004, 17.631], [3.078, 2.126, 21.208], [9.506, 7.428, 19.543], [3.125, 3.87, 23.165], [5.444, 7.421, 17.73], [4.493, 0.374, 21.692], [9.739, 3.876, 21.706], [11.185, 0.375, 23.226], [10.854, 2.127, 21.414], [1.83, 9.121, 22.798], [1.489, 9.237, 17.504], [9.742, 0.375, 21.703], [3.125, 0.371, 23.162], [6.806, 9.002, 17.445], [10.796, 7.426, 17.715], [3.075, 5.63, 21.212], [11.182, 7.372, 23.23], [8.327, 2.129, 21.219], [6.574, 2.189, 17.68], [6.925, 5.653, 15.188], [3.126, 0.799, 14.722], [10.199, 7.036, 13.855], [10.244, 9.823, 12.487], [1.738, 9.591, 15.156], [3.043, 5.658, 15.679], [8.158, 9.562, 15.554], [10.878, 3.684, 15.357], [4.88, 1.983, 14.845], [8.181, 7.463, 15.026], [6.174, 0.38, 15.717], [9.471, 9.157, 17.494], [8.426, 3.902, 16.056], [0.77, 1.125, 13.158], [5.197, 4.059, 15.824], [1.624, 2.106, 14.775], [9.052, 2.453, 13.797], [6.932, 7.375, 19.323]]}, "notes_on_the_results": {"known_limit": "Where our DFT code holds a lanthanide's 4f shell in the core, it uses pslibrary's PAW files with an added f projector. That projector was set by agreement with VASP, so a repeat in VASP isn't wholly independent. "}, "run_times": ["melt and quench of 2 cells with the learned potential PET-MAD, 64 runs (163 atoms): 2,687 to 6,973 s each on 4 vCPUs (AMD EPYC, Intel Xeon).", "r²SCAN relaxation in our DFT code, 128 runs (163 atoms): 160 to 1,145 s each on 16 vCPUs (AMD EPYC, Intel Xeon).", "HSE06 single point in our DFT code, 4 runs (163 atoms): 549 to 961 s each on 16 vCPUs (AMD EPYC, Intel Xeon)."]}